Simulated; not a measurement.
{"formula": "KCuF6", "space_group": "C2/m", "property": "Bader charges", "method": {"name": "r²SCAN, with Bader's analysis of the density", "program": "our DFT code", "known_error": "In our tests on over 100 crystals, our DFT code's and VASP's mean charges of an element differed by 0.01 e in the median, and by about 0.3 e at most, in perchlorates, where our DFT code's match a calculation with all the electrons."}, "notes": ["A Bader charge is not an oxidation state: in a salt it's usually smaller, and in an alloy it also counts how the atoms share the space.", "Our own script averages the atoms' charges, and gives any maximum of the density on a bond between two like atoms of a non-metal or metalloid to those atoms.", "The remaining notes are on the crystal's structure and ground state.", "In our tests on oxides and fluorides of Cu or Ag that is beyond divalent, the gap in r²SCAN was typically 45 to 65% narrower than HSE06's, which may itself be too wide."], "values": {"mean_charges_e": {"K": 0.93, "Cu": 1.91, "F": -0.47}, "mean_basin_volumes_Å3": {"K": 20.4, "Cu": 5.8, "F": 14.5}}, "structure": {"cell": {"a": 9.057, "b": 5.275, "c": 5.67, "beta": 123.37}, "sites": [["K", "2a", 0, 0, 0], ["Cu", "2d", 0, 0.5, 0.5], ["F", "4i", 0.3872, 0, 0.6726], ["F", "8j", 0.1443, 0.2654, 0.7344]], "relaxed_in": "r²SCAN", "starting_structure": "a calculated one from the Alexandria database"}, "ground_state": {"method": "r²SCAN", "program": "our DFT code", "energy_above_hull_meV_per_atom": 45, "magnetic_order": "none"}, "run_times": {"this_property": ["Our DFT code, r²SCAN single point with Bader charges (8 atoms, 336 k-points): 13 s on 4 vCPUs (Intel Xeon)."]}}